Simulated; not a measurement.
{"formula": "Fe2NiP", "space_group": "I-4", "property": "electric field gradients and quadrupole couplings", "method": {"name": "r²SCAN", "program": "our DFT code", "known_error": "In our tests on 74 crystals, none a known magnet or with a U, 83 quadrupole couplings lay typically 10% from the measured ones, but small ones can be far off, and in four salts with nearly degenerate d orbitals Fe's Mössbauer splittings were mostly 1.6 to 3 times too large."}, "notes": ["The gradients are for atoms at rest. Vzz is the tensor's principal value of largest size. A coupling is the size of eQVzz/h, for the isotope's tabulated quadrupole moment Q (Stone, IAEA, INDC(NDS)-0833, 2021). A site's number counts its element's sites in the structure's order.", "The gradient at Ni is less sure than the known error says. In our repeats of gradients over 0.3 × 10²¹ V/m² that passed our other checks, our DFT code's and VASP's sizes differed by over a quarter at 17 of 48 sites of Ni and 12 of 44 of Ir, against 4% of all others.", "The gradients are those of the magnetic state, whose order, uneven filling of the orbitals or slight distortion can give a site a gradient or an asymmetry that the structure's symmetry forbids. Where it makes a site's atoms differ, the largest is given. An NQR line leaves out the hyperfine field of that order, which would split it.", "The remaining notes are on the crystal's structure and ground state.", "A crystal with this formula and space group has been made, but this one began from another, predicted structure, and needn't have the same arrangement of atoms.", "r²SCAN puts the magnetic metals Cr, Fe and Co too low in energy beside many of their compounds, so one that has been made can seem unstable, most of all where that element is among its competing phases.", "r²SCAN can give a metal moments that are too large, or that the real one lacks, and can choose the wrong order."], "caution": "Some of these results are doubtful; see the notes after them.", "structure": {"cell": {"a": 9.079, "c": 4.375}, "sites": [["Fe", "8g", 0.0841, 0.1012, 0.2211], ["Fe", "8g", 0.1849, 0.2157, 0.7442], ["Ni", "8g", 0.021, 0.6368, 0.0079], ["P", "8g", 0.0309, 0.7096, 0.5103]], "relaxed_in": "r²SCAN", "starting_structure": "a calculated one from the Alexandria database"}, "values": {"sites": {"Fe1": {"Vzz_1e21_V_per_m2": -3.97, "asymmetry": 0.61}, "Fe2": {"Vzz_1e21_V_per_m2": -4.18, "asymmetry": 0.19}, "Ni": {"Vzz_1e21_V_per_m2": 3.06, "asymmetry": 0.45, "Vzz_axis": "at 15° to its shortest bond (to P)", "isotope": "61Ni", "quadrupole_coupling_size_MHz": 12.0, "highest_NQR_line_MHz": 6.19}, "P": {"Vzz_1e21_V_per_m2": -2.19, "asymmetry": 0.89}}}, "ground_state": {"method": "r²SCAN", "program": "our DFT code", "energy_above_hull_meV_per_atom": 26, "magnetic_order": "ferromagnetic"}, "notes_on_the_results": {"notes": ["By Löwdin's projections, Ni's d orbitals hold 8.91 electrons, and dxy + dx²−y² − (dxz + dyz)/2 − dz² is +0.06, with z along the axis of Vzz. These counts move charge from anions to cations, so they compare only between sites with like neighbours, and to about 0.03 electron. A positive imbalance makes Vzz more positive, but uneven p orbitals, which aren't counted, often outweigh it.", "At Fe1, Fe2 and P, a coarser mesh of k-points may change the gradient by up to a quarter, or by 0.04 × 10²¹ V/m² where it is small.", "Where the asymmetry is near 1, Vzz's sign and axis say little.", "The remaining notes are on the crystal's structure and ground state.", "Another structure of this formula, one from the Materials Project in space group I-4 too but with its atoms arranged differently, lies 7 meV per atom below the crystal."]}, "run_times": {"this_property": ["Our DFT code, r²SCAN single point with electric field gradients, 2 runs (16 atoms, spin-polarised): 61 s (648 k-points) and 4.2 min (1,029 k-points) on 16 vCPUs.", "Our DFT code, r²SCAN single point (16 atoms, 648 k-points, spin-polarised): 70 s on 16 vCPUs (AMD EPYC).", "Together these used 1.7 vCPU-hours."]}}